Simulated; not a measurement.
{"formula": "SeS", "space_group": "Fddd", "property": "effective masses", "method": {"name": "r²SCAN+rVV10 without spin–orbit coupling or phonons, as the bare bands' conductivity masses, averaged over each edge's carriers at 300 K", "program": "The DFT code and BoltzTraP2 26.3.1", "known_error": "In our tests against HSE06 with spin–orbit coupling, r²SCAN's mean masses were 8% off for the electrons of 12 semiconductors and 13% off for the holes of nine, which were mostly too light."}, "notes": ["A carrier's mass is the harmonic mean over directions.", "The distance to the next band is the least at one k-point, among the states within 0.1 eV of the edge.", "Coordinates of k are in the reciprocal axes of the conventional cell.", "The remaining notes are on the crystal's structure and ground state.", "The gap in r²SCAN+rVV10 is typically 20 to 30% too narrow, by our tests."], "values": {"electron_mass_mₑ": 0.9, "electron_masses_by_direction_mₑ": {"along b": 0.71, "along c": 0.93, "along a": 1.2}, "electron_density_of_states_mass_mₑ": 1.4, "effective_density_of_conduction_states_at_300_K_per_cm3": 4.3e+19, "conduction_bottom_at": "near k = (0, 0.48, 0)", "distance_to_the_next_conduction_band_eV": 0.22, "hole_mass_mₑ": 1.1, "hole_masses_by_direction_mₑ": {"along a": 0.82, "along c": 1.1, "along b": 1.3}, "hole_density_of_states_mass_mₑ": 1.0, "effective_density_of_valence_states_at_300_K_per_cm3": 2.6e+19, "valence_top_at": "Γ", "distance_to_the_next_valence_band_eV": 0.43}, "structure": {"origin_choice": 2, "cell": {"a": 5.032, "b": 11.801, "c": 19.114}, "sites": [["Se", "16g", 0.125, 0.125, 0.3066], ["S", "16f", 0.125, 0.2699, 0.125]], "relaxed_in": "r²SCAN+rVV10", "starting_structure": "a calculated one from the Alexandria database"}, "ground_state": {"method": "r²SCAN+rVV10", "program": "dft", "energy_above_hull_meV_per_atom": 134, "magnetic_order": "none"}, "notes_on_the_results": {"notes": ["The remaining notes are on the crystal's structure and ground state.", "Another structure of this formula, one built by analogy with a form of TeSe, in space group P1, lies 92 meV per atom below the crystal."]}, "run_times": {"this_property": ["r²SCAN+rVV10 single point with band energies, 2 runs (8 atoms, 48 k-points): 12 s (bands at 48 k-points) and 12 s (bands at 31 k-points) on 4 vCPUs (AMD EPYC).", "r²SCAN+rVV10 single point with band energies, 4 runs (8 atoms, 48 k-points): from 6 s (bands at 246 k-points) to 11 s (bands at 320 k-points) on 16 vCPUs (AMD EPYC), summing to 35 s.", "BoltzTraP2, band interpolation and Boltzmann transport (8 atoms, 4 bands, 478 irreducible k-points): 18 s on 4 vCPUs (AMD EPYC).", "Together these used 12 vCPU-minutes."]}}